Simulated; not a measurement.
{"formula": "Ba2FeTeO6", "space_group": "C2/m", "property": "altermagnetism and spin splitting", "method": {"name": "r²SCAN+U (U = 2.5 eV on Fe)", "program": "dft", "known_error": "Its classing of a given order agreed with a second analysis for all 137 antiferromagnets in our tests, so it is as sure as the calculated order and structure."}, "notes": ["The values leave out spin–orbit coupling.", "The remaining notes are on the crystal's structure and ground state.", "In our tests on oxides, the gap in r²SCAN with a U missed measured ones by 0.5 eV on average, and was about as often too wide as too narrow.", "r²SCAN+U can choose the wrong magnetic order, or give one to a crystal that really has none.", "With a U, an order of the d orbitals can distort a crystal far more than it really does."], "values": {"is_altermagnet": false, "largest_spin_moment_within_a_sphere_μB": 3.39}, "structure": {"cell": {"a": 10.162, "b": 5.891, "c": 10.12, "beta": 108.84}, "sites": [["Ba", "4i", 0.1277, 0, 0.386], ["Ba", "4i", 0.2867, 0, 0.8457], ["Fe", "4i", 0.4003, 0, 0.2103], ["Te", "2a", 0, 0, 0], ["Te", "2d", 0, 0.5, 0.5], ["O", "4i", 0.1833, 0, 0.1348], ["O", "4i", 0.3867, 0, 0.6218], ["O", "8j", 0.0557, 0.2316, 0.893], ["O", "8j", 0.1158, 0.2713, 0.6197]], "relaxed_in": "r²SCAN+U (U = 2.5 eV on Fe)", "starting_structure": "a calculated one from the Alexandria database"}, "ground_state": {"method": "r²SCAN+U", "program": "dft", "energy_above_hull_meV_per_atom": 37, "magnetic_order": "antiferromagnetic"}, "notes_on_the_results": {"notes": ["In the calculated order, spins are opposed in 2/3 of the Fe–Fe pairs at 5.27 Å and in all at 5.55 Å. The real crystal's pattern can be another.", "It isn't an altermagnet, since a translation takes one spin's atoms to the other's, which makes the two spins' bands the same at every k-point. None of the orders that were searched is one.", "The remaining notes are on the crystal's structure and ground state.", "The crystal's relaxation began in space group R-3m with 20 atoms in the primitive cell, and didn't keep that symmetry."]}}